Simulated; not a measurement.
{"formula": "Sr2YbCu2O4Cl2", "space_group": "I4/mmm", "property": "relaxed structure and formation energy", "method": {"name": "r²SCAN+U (U = 3 eV on Cu)", "program": "dft", "known_error": "On oxides, oxysalts and halides of mono- and divalent Cu in our tests, each left out of the fit of its elements' energies, it missed measured formation enthalpies by 0.02 eV per atom on average."}, "notes": ["A learned potential took the relaxation's first steps, and DFT finished it. No distortion of lower symmetry was looked for, except any that an order of spins or orbitals brings, so the crystal may be unstable against one.", "The values with spin–orbit coupling rest on a further run, with no atom moved and the spins started along c. All the others leave it out.", "The hull is built from a list of measured and predicted phases of these elements, in the same method. Most of those were relaxed by a learned potential and then loosely by DFT, which in a few left the potential's cell as it was.", "The energies of the metals with a U, and of O₂, F₂ and Cl₂, each have a shift that is fitted to measured formation enthalpies.", "The states at the Fermi level are averaged over about 0.1 eV.", "The formation energy is relative to fcc Sr (ferromagnetic in r²SCAN, unlike the real metal; the moments lower that metal by about 8 meV per Sr atom), fcc Yb, Cu's fitted energy, O₂'s fitted energy and Cl₂'s fitted energy.", "Our list of phases has no other structure of this formula, so none was compared.", "r²SCAN binds trivalent Yb too weakly, by about 0.6 eV for each Yb atom beyond its usual error, and divalent YbCl₂ by 0.4, in our tests against measurement. It also puts Yb's filled 4f levels too high, which narrows the gap of a compound of divalent Yb or closes it.", "r²SCAN+U can choose the wrong magnetic order, or give one to a crystal that really has none."], "caution": "Some of these results are doubtful; see the notes after them.", "structure": {"cell": {"a": 3.944, "c": 21.885}, "sites": [["Sr", "4e", 0, 0, 0.1471], ["Yb", "2a", 0, 0, 0], ["Cu", "4e", 0, 0, 0.4349], ["O", "8g", 0, 0.5, 0.0674], ["Cl", "4e", 0, 0, 0.2988]], "relaxed_in": "r²SCAN+U (U = 3 eV on Cu)", "before_relaxation": {"source": "a calculated one from the Open Quantum Materials Database", "space_group": "I4/mmm", "cell": {"a": 3.883, "c": 21.675}, "sites": [["Sr", "4e", 0, 0, 0.1489], ["Yb", "2a", 0, 0, 0], ["Cu", "4e", 0, 0, 0.4347], ["O", "8g", 0, 0.5, 0.0698], ["Cl", "4e", 0, 0, 0.2969]]}}, "values": {"formation_energy_eV_per_atom": -2.346, "energy_above_hull_meV_per_atom": 75, "band_gap_eV": 0.0, "states_at_fermi_level_per_eV_per_atom": 0.52, "unenhanced_sommerfeld_coefficient_mJ_per_K2_per_mol_of_atoms": 1.22, "density_g_per_cm3": 5.95, "volume_Å3_per_atom": 15.47, "magnetic_order": "antiferromagnetic", "kind_of_order_is_decided_in_this_method": true, "net_moment_μB_per_formula_unit": 0.0, "formation_energy_with_spin_orbit_eV_per_atom": -2.353, "band_gap_with_spin_orbit_eV": 0.0, "states_at_fermi_level_with_spin_orbit_per_eV_per_atom": 0.52, "dimensions_of_bonding": 3, "is_polar": false, "nearest_neighbours_Å": {"Cu–O": 1.97, "Yb–O": 2.46, "Sr–O": 2.63, "Cu–Cl": 2.98}, "neighbours": {"Sr": "4 O at 2.63 Å, 5 Cl (4 at 3.03 and 1 at 3.32 Å), 1 Yb at 3.22 Å and 4 Cu at 3.32 Å", "Yb": "8 O at 2.46 Å [YbO₈ cube]", "Cu": "4 O at 1.97 Å, 1 Cu at 2.85 Å and 1 Cl at 2.98 Å", "O": "2 Cu at 1.97 Å (177° apart), 2 Yb at 2.46 Å and 2 Sr at 2.63 Å", "Cl": "1 Cu at 2.98 Å and 5 Sr (4 at 3.03 and 1 at 3.32 Å)"}, "shortest_distances_of_other_pairs_Å": {"Yb–Cu": 3.13, "Sr–Sr": 3.94, "Yb–Yb": 3.94}, "lowest_mixture_of_other_formulas": [{"formula": "Sr2CuO2Cl2", "space_group": "I4/mmm", "share_of_atoms": 0.636, "formation_energy_eV_per_atom": -2.412, "structure_is_from": "the Materials Project"}, {"formula": "Yb2O3", "space_group": "Ia-3", "share_of_atoms": 0.227, "formation_energy_eV_per_atom": -3.558, "structure_is_from": "the Materials Project"}, {"formula": "Cu2O", "space_group": "Pn-3m", "share_of_atoms": 0.136, "formation_energy_eV_per_atom": -0.575, "structure_is_from": "the Materials Project"}], "energy_above_that_mixture_meV_per_atom": 75}, "notes_on_the_results": {"notes": ["Through its 4 O and 5 Cl, Sr shares faces with 4 Sr, 1 Yb and 4 Cu, edges with 4 Sr, and corners with 4 Sr, 4 Yb and 1 Cu. Through its 8 O, Yb shares faces with 2 Sr, edges with 4 Yb and 8 Cu, and corners with 8 Sr. Through its 4 O and 1 Cl, Cu shares faces with 4 Sr, edges with 4 Yb, and corners with 1 Sr and 4 Cu (Cu–O–Cu 177°).", "Occupations of the d shells' natural orbitals, out of 1 for each spin, with U = 3 eV on Cu: Cu, majority 1.00 × 3, 0.97, 0.96 and minority 1.00 × 2, 0.99, 0.96, 0.66.", "The electrons with a U may settle in several states, and this is the lowest that a search found in this cell.", "The crystal comes out as a metal with its U, which suits insulators: a U favours moments, and an order of charges or orbitals that would open a gap can be missed."]}, "run_times": {"relaxation_and_ground_state": ["The learned potential PET-MAD, first guess at the structure, which DFT may not use (11 atoms): 10 s on 4 vCPUs (AMD EPYC).", "r²SCAN+U single point, 15 runs: from 30 s (11 atoms, 128 k-points, light settings) to 11 min (22 atoms, 64 k-points, spin-polarised, light settings) on 4 vCPUs (Intel Xeon), summing to 39 min.", "r²SCAN+U single point, 8 runs (spin-polarised): from 47 s (22 atoms, 64 k-points, light settings) to 4.9 min (22 atoms, 400 k-points) on 16 vCPUs (Intel Xeon), summing to 15 min.", "r²SCAN+U relaxation, 2 runs (spin-polarised): 5.9 min (11 atoms, 256 k-points, 10 steps) and 14 min (22 atoms, 400 k-points, 6 steps) on 16 vCPUs (Intel Xeon).", "r²SCAN+U search for the lowest filling of the orbitals (22 atoms, 10 k-points, spin-polarised, light settings): 98 s on 4 vCPUs (Intel Xeon).", "r²SCAN+U single point with band energies (22 atoms, 400 k-points, bands at 225 k-points, spin-polarised): 4.7 min on 32 vCPUs (Intel Xeon).", "r²SCAN+U single point with density of states (22 atoms, 64 k-points, 512-point k-mesh for the density of states, spin-polarised): 3.5 min on 16 vCPUs (Intel Xeon).", "r²SCAN+U+SOC single point with density of states (22 atoms, 64 k-points, 512-point k-mesh for the density of states): 41 min on 16 vCPUs (Intel Xeon).", "Together these used 26 vCPU-hours."]}}